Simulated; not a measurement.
{"formula": "YIr2Si", "space_group": "I4_1/amd", "property": "electric field gradients and quadrupole couplings", "method": {"name": "r²SCAN", "program": "dft", "known_error": "These runs use's own PAW data, which differ from the ground state's."}, "notes": ["The gradients are for atoms at rest. Vzz is the tensor's principal value of largest size. A coupling is the size of eQVzz/h, for the isotope's tabulated quadrupole moment Q (Stone, IAEA, INDC(NDS)-0833, 2021). A site's number counts its element's sites in the structure's order.", "Spin–orbit coupling is left out, which can move the gradients at and beside Ir. In our tests it moved some heavy elements' by next to nothing, and Bi's in Bi₂Se₃ by over half."], "caution": "Some of these results are doubtful; see the notes after them.", "values": {"sites": {"Y": {"Vzz_1e21_V_per_m2": -3.15, "asymmetry": 0.22}, "Ir1": {"Vzz_1e21_V_per_m2": 19.8, "asymmetry": 0.0, "Vzz_axis": "along c", "isotope": "191Ir", "quadrupole_coupling_size_MHz": 391, "highest_NQR_line_MHz": 196}, "Ir2": {"Vzz_1e21_V_per_m2": 16.6, "asymmetry": 0.0, "Vzz_axis": "along c", "isotope": "191Ir", "quadrupole_coupling_size_MHz": 327, "highest_NQR_line_MHz": 163}, "Ir3": {"Vzz_1e21_V_per_m2": -24.4, "asymmetry": 0.65, "Vzz_axis": "along c (towards a neighbouring Si)", "isotope": "191Ir", "quadrupole_coupling_size_MHz": 481, "highest_NQR_line_MHz": 257}, "Si": {"Vzz_1e21_V_per_m2": -2.9, "asymmetry": 0.11}}}, "structure": {"origin_choice": 2, "cell": {"a": 4.059, "c": 34.585}, "sites": [["Y", "8e", 0, 0.25, 0.0502], ["Ir", "4a", 0, 0.75, 0.125], ["Ir", "4b", 0, 0.25, 0.375], ["Ir", "8e", 0, 0.25, 0.2291], ["Si", "8e", 0, 0.25, 0.1619]], "relaxed_in": "r²SCAN", "starting_structure": "a guess, made by putting other elements into another crystal's structure, and relaxing or resizing it with learned potentials"}, "ground_state": {"method": "r²SCAN", "program": "dft", "energy_above_hull_meV_per_atom": 0, "magnetic_order": "none"}, "notes_on_the_results": {"notes": ["By Löwdin's projections in the DFT code, Ir1's d orbitals hold 8.13 electrons, and dxy + dx²−y² − (dxz + dyz)/2 − dz² is −0.19, with z along the axis of Vzz; Ir2's d orbitals hold 8.13 electrons, and dxy + dx²−y² − (dxz + dyz)/2 − dz² is −0.17, with z along the axis of Vzz; Ir3's d orbitals hold 8.11 electrons, and dxy + dx²−y² − (dxz + dyz)/2 − dz² is +0.17, with z along the axis of Vzz. These counts move charge from anions to cations, so they compare only between sites with like neighbours, and to about 0.03 electron. A positive imbalance makes Vzz more positive, but uneven p orbitals, which aren't counted, often outweigh it.", "The gradient at Ir1, Ir2 and Ir3 is less sure than the known error says.", "At Y and Si, a coarser mesh of k-points may change the gradient by up to a quarter, or by 0.04 × 10²¹ V/m² where it is small.", "The remaining notes are on the crystal's structure and ground state.", "Learned potentials relaxed some other structures of this formula and put them higher, and DFT didn't calculate them, so one may still be lower."]}, "run_times": {"this_property": ["r²SCAN single point with electric field gradients (16 atoms, 648 k-points): 97 s on 4 vCPUs (Intel Xeon).", "r²SCAN single point with electric field gradients on a coarser k-mesh as a check (16 atoms, 288 k-points): 32 s on 4 vCPUs (Intel Xeon).", "r²SCAN single point (16 atoms, 288 k-points): 40 s on 4 vCPUs (AMD EPYC).", "Together these used 11 vCPU-minutes."]}}